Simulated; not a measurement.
{"formula": "Zr3S", "space_group": "I-4", "property": "orbital make-up of the electronic states", "method": {"name": "r²SCAN, with Löwdin's projections of the states", "program": "our DFT code", "known_error": "In our tests on 61 crystals, our DFT code and VASP agreed within 0.05 eV on a centre and 1 point on a share nine times in ten, but another choice of orbitals often changes a share by 10 to 60% of itself, and typically moves a centre by 0.1 eV, or by 0.3 for an early metal's d and 0.7 for a metal's p."}, "notes": ["Our DFT code projects the states on free atoms' orbitals, made orthogonal by Löwdin's method, and our own script averages over energy, so counts and shares are approximate.", "A shell's centre is the mean energy of the middle 80% of its filled states, over all its element's atoms, and its marks are the means around their 10% and 90% points. Its count includes its share of the bonds, so a formally empty shell has one too.", "Energies are from the Fermi level, and states are counted down to −17 eV. A shell may have gaps between its marks, so its centre is a mean and needn't be a level. Weight in a distant band can pull a mark far out, and the centre too.", "Densities of states are of both spins, and are converged to about 5%, except beside narrow peaks and in dips. Those at the Fermi level are averaged over about 0.1 eV, so beside a steep edge they take in its tail.", "The rest of the states lies in shells that aren't named, such as most elements' outer s, or in no orbital, as between the atoms. Most metals' empty p shells aren't projected on, so their neighbours' counts and shares take in part of that weight."], "structure": {"cell": {"a": 10.881, "c": 5.266}, "sites": [["Zr", "8g", 0.0232, 0.1363, 0.2281], ["Zr", "8g", 0.0862, 0.6052, 0.0165], ["Zr", "8g", 0.1795, 0.7164, 0.5113], ["S", "8g", 0.0398, 0.2081, 0.7232]], "relaxed_in": "r²SCAN", "starting_structure": "a calculated one from the Alexandria database"}, "values": {"filled_shells": {"Zr 4d": {"electrons_per_atom": 3.2, "centre_eV": -1.76, "lower_mark_eV": -5.6, "upper_mark_eV": -0.4}, "S 3p": {"electrons_per_atom": 4.4, "centre_eV": -5.99, "lower_mark_eV": -6.7, "upper_mark_eV": -4.5}}, "states_at_the_fermi_level_per_eV_per_atom": 0.71, "mean_states_per_eV_per_atom_in_ranges_from_the_fermi_level": {"−1.5 to 0 eV": 0.92, "−0.3 to 0 eV": 0.72, "0 to 0.3 eV": 0.79, "0 to 1.5 eV": 0.77}, "shares_at_the_fermi_level_percent": {"Zr 4d": 85, "S 3p": 3, "the rest": 13}, "states_at_the_fermi_level_per_eV_per_atom_of_its_element": {"Zr 4d": 0.8, "S 3p": 0.078}}, "ground_state": {"method": "r²SCAN", "program": "our DFT code", "energy_above_hull_meV_per_atom": 58, "magnetic_order": "none"}, "notes_on_the_results": {"notes": ["Within 1.5 eV of the Fermi level the density of states, per eV and atom and averaged over about 0.1 eV, is highest (1.33) at −1.35 eV. It stays above half of that from −2.38 to +0.33 eV, which reaches beyond those 1.5 eV. Within 1.5 eV of the Fermi level it is lowest (0.55) at +0.40 eV.", "The remaining notes are on the crystal's structure and ground state.", "Another structure of this formula, one from Alexandria in space group Cmcm, lies 30 meV per atom below the crystal."]}, "run_times": {"this_property": ["Our DFT code, r²SCAN single point with density of states (16 atoms, 8×8×8 k-mesh, 14×14×14 k-mesh for the density of states): 2.7 min on 16 vCPUs (AMD EPYC)."]}}